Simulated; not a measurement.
{"property": "hyperfine couplings of a paramagnetic defect, as ESR and ENDOR would see them", "host": "monoclinic ZrO₂", "formula": "ZrO2", "defect": "Si on a site of Zr next to an interstitial H", "symbol": "Si_Zr–H_i", "charge": 0, "spin_S": "1/2", "method": "Every coupling is calculated by DFT, and not measured, in the plane-wave PAW program VASP 6.6.1 (a patched build), with the tensors as in Szász, Hornos, Marsman and Gali (Phys. Rev. B 88, 075202). Each is under its method's name: the screened hybrid HSE06; DD-PBE0, an unscreened hybrid with a share of 1/ε∞ = 0.206 of exact exchange (with ε∞ from r²SCAN in our DFT code); the meta-GGA r²SCAN; or the GGA PBEsol. With less exact exchange a trapped carrier tends to spread further. The cell has 144 sites, on r²SCAN's lattice from our DFT code, with the Γ point alone, a cutoff of 400 eV and the PAW files H, O, Si_GW and Zr_sv_GW. The starting structure and the spin came from an earlier search over sites, shapes and spins, in r²SCAN and HSE06 in our DFT code. HSE06 relaxed it at that spin, aiming at forces under 0.05 eV/Å. Each method was then made self-consistent at that one structure and spin, from HSE06's orbitals. The contact term includes VASP's perturbative term for the core's polarisation at O, which VASP finds with a GGA's potential in every method. It leaves out the frozen core's polarisation at Si and Zr. The calculation is scalar-relativistic, with no spin–orbit coupling, and so has no g shift and no orbital term. It has no vibrations either. Nuclear spins, moments and abundances are from EasySpin's table, after Stone (IAEA INDC(NDS)-0658 and 0650).", "lab_check": "For nuclei other than transition-metal guests' own, the method passed its check against 73 measured couplings of 45 centres: HSE06's median error in a coupling's size was 7%, with 65 within 30%. DD-PBE0's was 7%, r²SCAN's 10% and PBEsol's 19%. HSE06's median error in 16 measured quadrupole couplings' sizes was 8%, and 58 of 71 centres had the point group of their source's model. Signs weren't checked, and many of the measured values were read from abstracts or from others' tables. Another 8 measured centres have no finished calculation.", "known_error": "In tests in HSE06 on a few centres, the largest coupling of the atom with the most spin changed by up to 7% in a cell twice as large (5 centres, in SiC, AlN, Si₃N₄ and HfO₂), by up to 3% with a higher cutoff and finer grids (9 centres), and by under 1% when relaxed further (10). In the first two of those tests, weaker couplings changed by up to 11% and 6%. All of those were at the Γ point. For five more centres in smaller cells of InGaZnO₄, In₂O₃ and ZnO, three of them at a mean-value point, the higher cutoff and finer grids changed none by over 4%. In narrower gaps the spin reaches further, and the errors are larger: for Se⁺ in Si, in PBEsol, 512 sites on a mesh changed the nearest Si's coupling by about 20%, and a weaker one by over a factor of two. Each PAW file was tested on a few small radicals or free ions, against all-electron X2C in PySCF in the same functional, with the coupling's operator by our own code. Each isotope below has VASP's error in a for the worst test with s-like spin, and for the worst with pure p or d spin, whose a comes from polarisation alone, where there was such a test. Those errors are percentages of the all-electron HSE06 value, and a positive one lies on the side away from zero. With p or d spin, much of r²SCAN's and PBEsol's difference from HSE06 in a is this error in the core's treatment, so b and the atoms' spins compare the functionals more fairly. The field gradients weren't tested in that way. Quadrupole couplings of B, Zn, Ga, Ge and In may be somewhat off. Searching 61 defects again, with three times the random moves, found a lower state at 7 of their 183 stable charges (4%).", "definitions": "Couplings are for H = S·A·I, with the state's whole spin S, and include the sign of the isotope's magnetic moment. The isotropic part a is the contact term. The axial part b is half of the dipolar principal value of largest size, so an axial tensor has a + 2b along its axis and a − b across it. At g = 2, 28.0 MHz splits a line by 1 mT. Vzz is the electric field gradient's principal value of largest size, and η is |Vxx − Vyy|/|Vzz|. In the methods other than HSE06, b and Vzz are from the principal values whose axes lie nearest to HSE06's. An atom's spin is the net spin, in electrons, of all the space that is nearer to it than to any other atom, so a vacancy's is shared among its neighbours. The parts by angular momentum are those within its PAW sphere, which misses much of a diffuse orbital and can take in some of a neighbour's. Places are in Å from the defect's middle. They and the axes are in the Cartesian frame of the primitive cell below. A small v is a vacancy.", "notes": ["In the search this charge was never the lowest, at any Fermi level in the gap, so it would be seen only out of equilibrium, as after light or irradiation.", "A small a of Zr is rough, and wasn't used in finding the point group. The couplings were calculated with VASP's fine grid doubled. "], "structure_in_HSE06": {"in_words": "One Si lies 0.80 Å from a 7-fold site of Zr, with 3 O at 1.63 to 1.66 Å, 1 H at 1.93 Å and 1 Zr at 2.87 Å. One H lies between the sites, with 1 O at 1.00 Å. Those two atoms are 1.93 Å apart.", "atoms_as_element_x_y_z_spin": ["Si -0.53 0.59 -0.55 0.39", "H 0.53 -0.59 0.55 0.23", "O 0.93 -1.24 1.20 0.08", "O -1.03 1.83 0.39 0.05", "O -0.68 1.05 -2.12 0.03", "O -1.65 -0.62 -0.56 0.07", "O 1.40 -1.37 -1.55 0.02", "O 1.40 1.47 1.52 0.02", "Zr 2.47 -2.30 0.10 0.00", "O 1.79 1.53 -1.38 0.03", "Zr 2.02 -0.08 2.79 0.00", "Zr -2.43 -0.16 -2.57 0.00", "Zr -0.27 -2.75 2.38 0.00"]}, "spin_on_all_atoms_by_element": {"HSE06": {"H": 0.23, "O": 0.35, "Si": 0.39, "Zr": 0.03}, "DD-PBE0": {"H": 0.23, "O": 0.35, "Si": 0.39, "Zr": 0.03}, "r²SCAN": {"H": 0.22, "O": 0.35, "Si": 0.39, "Zr": 0.04}, "PBEsol": {"H": 0.21, "O": 0.37, "Si": 0.36, "Zr": 0.05}}, "isotopes": {"²⁹Si": {"I": "1/2", "γ/2π_MHz/T": -8.465, "natural_abundance_percent": 4.6832, "tests_on_radicals": {"with s-like spin": {"all_electron_a_in_HSE06_MHz": -416, "VASP's_error_percent": {"HSE06": 1, "r²SCAN": -5, "PBEsol": 2}}, "with pure p spin": {"all_electron_a_in_HSE06_MHz": -145, "VASP's_error_percent": {"HSE06": 3, "r²SCAN": -15, "PBEsol": 8}}, "VASP's_error_in_b_in_HSE06_percent": -1}}, "¹H": {"I": "1/2", "γ/2π_MHz/T": 42.577, "natural_abundance_percent": 99.9885, "tests_on_radicals": {"with s-like spin": {"all_electron_a_in_HSE06_MHz": 1440, "VASP's_error_percent": {"HSE06": 0, "r²SCAN": 1, "PBEsol": 0}}}}, "¹⁷O": {"I": "5/2", "γ/2π_MHz/T": -5.774, "Q_barn": -0.0256, "natural_abundance_percent": 0.038, "tests_on_radicals": {"with s-like spin": {"all_electron_a_in_HSE06_MHz": -275, "VASP's_error_percent": {"HSE06": 3, "r²SCAN": 15, "PBEsol": 6}}, "with pure p spin": {"all_electron_a_in_HSE06_MHz": -58.8, "VASP's_error_percent": {"HSE06": 5, "r²SCAN": 69, "PBEsol": 19}}, "VASP's_error_in_b_in_HSE06_percent": 2}}, "⁹¹Zr": {"I": "5/2", "γ/2π_MHz/T": -3.975, "Q_barn": -0.176, "natural_abundance_percent": 11.22, "tests_on_radicals": {"with pure d spin": {"all_electron_a_in_HSE06_MHz": 241, "VASP's_error_percent": {"HSE06": 16, "r²SCAN": 58}}, "with s-like spin": {"all_electron_a_in_HSE06_MHz": -255, "VASP's_error_percent": {"HSE06": -12, "r²SCAN": -9, "PBEsol": -10}}, "VASP's_error_in_b_in_HSE06_percent": 0}}}, "about_the_shells": "No symmetry was imposed on the runs. The approximate point group has those of the crystal's operations that keep the nearby atoms within 0.07 Å (0.2 Å in a flexible network, if its bonds match), and the main spins and their couplings within 15%, in HSE06 or on a mesh if one was run. Spins and tensors are averaged over it, since the supercell and its k-point often have less symmetry than the defect. Where they split like nuclei by more than that, the group found is too low. A shell is the nuclei of one element that lie about as far from the defect's middle and whose principal values match within about 5% of the largest, by symmetry or by chance. Its values are their mean, and its place, neighbours and axis are those of one of them. Only the defect's own atoms, those with the most spin and the most strongly coupled are given, and none that lies nearly as close to the defect's image in the next cell. The values are for one frozen structure, whose spin can be gathered on fewer atoms than ESR finds. A real centre that hops or tunnels between like distortions shows their average, and one on another of the host's sites may differ.", "approximate_point_group": "C1", "shells": [{"nucleus": "²⁹Si", "count": 1, "role": "the defect's own and the one with the most spin in HSE06", "place_Å": "-0.53 0.59 -0.55", "neighbours": "3 O at 1.63 to 1.66 Å and 1 Zr at 2.87 Å", "spin_on_each_atom": {"HSE06": 0.391, "DD-PBE0": 0.387, "r²SCAN": 0.387, "PBEsol": 0.361}, "spin_in_its_sphere_in_HSE06": {"s": 0.116, "p": 0.159, "d": 0.018}, "isotropic_a_MHz": {"HSE06": -1060, "DD-PBE0": -1050, "r²SCAN": -1055, "PBEsol": -980}, "axial_b_MHz": {"HSE06": -56.1, "DD-PBE0": -55.4, "r²SCAN": -55.0, "PBEsol": -50.1}, "principal_values_in_HSE06_MHz": [-1172, -1005, -1003], "axis_of_b_in_HSE06": "0.86 -0.37 0.35"}, {"nucleus": "¹H", "count": 1, "role": "the defect's own", "place_Å": "0.53 -0.59 0.55", "from_the_nearest_atom_with_the_most_spin_Å": 1.93, "neighbours": "1 O at 1.00 Å", "spin_on_each_atom": {"HSE06": 0.226, "DD-PBE0": 0.225, "r²SCAN": 0.224, "PBEsol": 0.214}, "spin_in_its_sphere_in_HSE06": {"s": 0.001, "p": 0.021}, "isotropic_a_MHz": {"HSE06": -5.45, "DD-PBE0": -2.49, "r²SCAN": 3.87, "PBEsol": 16.2}, "axial_b_MHz": {"HSE06": 36.1, "DD-PBE0": 35.7, "r²SCAN": 36.7, "PBEsol": 32.0}, "principal_values_in_HSE06_MHz": [66.8, -42.2, -40.9], "axis_of_b_in_HSE06": "-0.39 0.68 -0.62"}, {"nucleus": "¹⁷O", "count": 1, "place_Å": "0.93 -1.24 1.20", "from_the_nearest_atom_with_the_most_spin_Å": 2.92, "neighbours": "1 H at 1.00 Å and 3 Zr at 2.17 to 2.26 Å", "spin_on_each_atom": {"HSE06": 0.081, "DD-PBE0": 0.08, "r²SCAN": 0.082, "PBEsol": 0.075}, "spin_in_its_sphere_in_HSE06": {"s": 0.008, "p": 0.068}, "isotropic_a_MHz": {"HSE06": -66.0, "DD-PBE0": -65.0, "r²SCAN": -68.3, "PBEsol": -61.2}, "core's_part_of_a_in_HSE06_MHz": 11.2, "axial_b_MHz": {"HSE06": -14.4, "DD-PBE0": -14.4, "r²SCAN": -14.6, "PBEsol": -13.1}, "principal_values_in_HSE06_MHz": [-94.9, -51.7, -51.5], "axis_of_b_in_HSE06": "-0.45 0.64 -0.62", "quadrupole_coupling_eQVzz/h_MHz": {"HSE06": -5.62, "DD-PBE0": -5.59, "r²SCAN": -5.63, "PBEsol": -5.2}, "η_in_HSE06": 0.03}, {"nucleus": "¹⁷O", "count": 1, "place_Å": "-1.65 -0.62 -0.56", "from_the_nearest_atom_with_the_most_spin_Å": 1.66, "neighbours": "1 Si at 1.66 Å and 2 Zr at 2.15 to 2.20 Å", "spin_on_each_atom": {"HSE06": 0.075, "DD-PBE0": 0.075, "r²SCAN": 0.074, "PBEsol": 0.077}, "spin_in_its_sphere_in_HSE06": {"s": 0.007, "p": 0.06}, "isotropic_a_MHz": {"HSE06": -56.0, "DD-PBE0": -55.0, "r²SCAN": -58.0, "PBEsol": -50.2}, "core's_part_of_a_in_HSE06_MHz": 9.88, "axial_b_MHz": {"HSE06": -13.0, "DD-PBE0": -13.1, "r²SCAN": -13.1, "PBEsol": -12.7}, "principal_values_in_HSE06_MHz": [-82.1, -43.4, -42.6], "axis_of_b_in_HSE06": "0.94 0.13 0.32", "quadrupole_coupling_eQVzz/h_MHz": {"HSE06": -2.89, "DD-PBE0": -2.85, "r²SCAN": -2.7, "PBEsol": -2.6}, "η_in_HSE06": 0.6}, {"nucleus": "¹⁷O", "count": 1, "place_Å": "-1.03 1.83 0.39", "from_the_nearest_atom_with_the_most_spin_Å": 1.63, "neighbours": "1 Si at 1.63 Å and 2 Zr at 2.13 to 2.24 Å", "spin_on_each_atom": {"HSE06": 0.05, "DD-PBE0": 0.051, "r²SCAN": 0.049, "PBEsol": 0.05}, "spin_in_its_sphere_in_HSE06": {"s": 0.005, "p": 0.037}, "isotropic_a_MHz": {"HSE06": -45.7, "DD-PBE0": -45.2, "r²SCAN": -46.9, "PBEsol": -42.5}, "core's_part_of_a_in_HSE06_MHz": 5.9, "axial_b_MHz": {"HSE06": -8.71, "DD-PBE0": -8.71, "r²SCAN": -8.67, "PBEsol": -8.23}, "principal_values_in_HSE06_MHz": [-63.1, -37.6, -36.4], "axis_of_b_in_HSE06": "-0.65 0.75 0.14", "quadrupole_coupling_eQVzz/h_MHz": {"HSE06": -3.12, "DD-PBE0": -3.1, "r²SCAN": -2.95, "PBEsol": -2.9}, "η_in_HSE06": 0.6}, {"nucleus": "¹⁷O", "count": 1, "place_Å": "1.79 1.53 -1.38", "from_the_nearest_atom_with_the_most_spin_Å": 2.63, "neighbours": "3 Zr at 2.10 to 2.20 Å", "spin_on_each_atom": {"HSE06": 0.035, "DD-PBE0": 0.035, "r²SCAN": 0.033, "PBEsol": 0.036}, "spin_in_its_sphere_in_HSE06": {"s": 0.002, "p": 0.019}, "isotropic_a_MHz": {"HSE06": -21.2, "DD-PBE0": -20.8, "r²SCAN": -23.3, "PBEsol": -18.3}, "core's_part_of_a_in_HSE06_MHz": 2.97, "axial_b_MHz": {"HSE06": -4.21, "DD-PBE0": -4.2, "r²SCAN": -4.11, "PBEsol": -3.95}, "principal_values_in_HSE06_MHz": [-29.6, -17.0, -17.0], "axis_of_b_in_HSE06": "0.62 0.52 -0.58", "quadrupole_coupling_eQVzz/h_MHz": {"HSE06": 0.92, "DD-PBE0": 0.9, "r²SCAN": 0.88, "PBEsol": 0.84}, "η_in_HSE06": 0.69}, {"nucleus": "¹⁷O", "count": 1, "place_Å": "-0.68 1.05 -2.12", "from_the_nearest_atom_with_the_most_spin_Å": 1.64, "neighbours": "1 Si at 1.64 Å and 2 Zr at 2.16 to 2.17 Å", "spin_on_each_atom": {"HSE06": 0.033, "DD-PBE0": 0.034, "r²SCAN": 0.032, "PBEsol": 0.034}, "spin_in_its_sphere_in_HSE06": {"s": 0.002, "p": 0.027}, "isotropic_a_MHz": {"HSE06": -14.0, "DD-PBE0": -13.7, "r²SCAN": -15.1, "PBEsol": -12.1}, "core's_part_of_a_in_HSE06_MHz": 4.66, "axial_b_MHz": {"HSE06": -6.24, "DD-PBE0": -6.26, "r²SCAN": -6.19, "PBEsol": -6.05}, "principal_values_in_HSE06_MHz": [-26.5, -7.95, -7.52], "axis_of_b_in_HSE06": "0.62 -0.34 0.71", "quadrupole_coupling_eQVzz/h_MHz": {"HSE06": 2.47, "DD-PBE0": 2.42, "r²SCAN": 2.21, "PBEsol": 2.16}, "η_in_HSE06": 0.81}, {"nucleus": "⁹¹Zr", "count": 1, "place_Å": "-2.80 2.98 0.14", "from_the_nearest_atom_with_the_most_spin_Å": 3.37, "neighbours": "7 O at 2.04 to 2.27 Å", "spin_on_each_atom": {"HSE06": 0.008, "DD-PBE0": 0.008, "r²SCAN": 0.009, "PBEsol": 0.01}, "spin_in_its_sphere_in_HSE06": {"s": 0.002, "p": 0.001, "d": 0.006}, "isotropic_a_MHz": {"HSE06": -7.01, "DD-PBE0": -6.86, "r²SCAN": -6.46, "PBEsol": -6.91}, "axial_b_MHz": {"HSE06": -1.12, "DD-PBE0": -1.13, "r²SCAN": -1.07, "PBEsol": -1.22}, "principal_values_in_HSE06_MHz": [-9.25, -6.04, -5.75], "axis_of_b_in_HSE06": "0.85 -0.51 0.13", "quadrupole_coupling_eQVzz/h_MHz": {"HSE06": -15.6, "DD-PBE0": -15.5, "r²SCAN": -15.6, "PBEsol": -15.2}, "η_in_HSE06": 0.59}], "agreement_between_methods": {"about": "Each is against HSE06. The overlap is 1 − Σ|s − s′|/Σ(|s| + |s′|) over all atoms, and is 1 where their spins are the same. The counts and the mean are over the shells above that have a principal value of 5 MHz or more in HSE06, and the mean is of the changes' sizes, in the principal value whose axis lies nearest to that of HSE06's largest. DD-PBE0 has nearly HSE06's share of exact exchange in this host, so their agreement is little test.", "DD-PBE0": {"overlap_of_the_atoms'_spins": 0.99, "shells_with_the_same_sign_of_a": "8 of 8", "same_strongest_shell": true, "mean_change_in_the_largest_principal_value_percent": 1}, "r²SCAN": {"overlap_of_the_atoms'_spins": 0.99, "shells_with_the_same_sign_of_a": "7 of 8", "same_strongest_shell": true, "mean_change_in_the_largest_principal_value_percent": 5}, "PBEsol": {"overlap_of_the_atoms'_spins": 0.95, "shells_with_the_same_sign_of_a": "7 of 8", "same_strongest_shell": true, "mean_change_in_the_largest_principal_value_percent": 9}}, "host_crystal": {"space_group": "P2_1/c", "primitive_cell_Å": ["5.1534 0.0000 -0.0098", "0.0000 5.2249 0.0000", "-0.8617 0.0000 5.2606"], "supercell_matrix": [[-1, -2, -1], [1, -2, 1], [-2, 1, 1]], "nearest_image_Å": 12.5}, "run_times": ["a rough start in PBEsol or PBEsol+U, an HSE06 relaxation, and the couplings in HSE06 and then in the three other methods, in VASP (145 atoms): 14,531 s on 16 vCPUs (AMD EPYC)."]}